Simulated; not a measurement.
{"formula": "Bi2O2(SeO3)", "space_group": "Aem2", "property": "point defect", "of": {"defect": "O vacancy", "site": ["O", "4a", 0, 0, 0.2499]}, "method": {"name": "r²SCAN+rVV10 supercell at one k-point, searched from several starting structures in PBEsol, corrected for its size, and set against HSE06's band edges", "program": "VASP 6.6.1, with our DFT code for the band edges and the permittivity, and pydefect 0.10.1 for the correction", "known_error": "Seven anion vacancies' levels were 0.6 eV from measured ones on average; formation energies were 0.5 eV off for Schottky and Frenkel pairs, nearly all in halides, and a like calculation of neutral oxygen vacancies was 0.8 eV off."}, "notes": ["In such a compound of Bi, HSE06's gap may be too wide as well as too narrow, and the levels' depths err with it. The edges' error also passes into the formation energies of charged states, and of those with a shallow or localised carrier.", "The remaining notes are on the crystal's structure and ground state.", "Without spin–orbit coupling, a wide gap in r²SCAN+rVV10 of an oxide of Bi is typically within about 10% of the measured edge of absorption.", "With spin–orbit coupling a gap in r²SCAN+rVV10 is usually too narrow, so it needn't be nearer the real one than the gap without."], "caution": "Some of these results are doubtful; see the notes after them.", "structure": {"cell": {"a": 11.324, "b": 16.244, "c": 5.475}, "sites": [["Bi", "4c", 0.1193, 0.25, 0], ["Bi", "4c", 0.379, 0.25, 0.4682], ["Bi", "8d", 0.1113, 0.0851, 0.4653], ["Se", "8d", 0.3599, 0.0852, 0.9533], ["O", "4a", 0, 0, 0.2499], ["O", "4c", 0.2045, 0.25, 0.3635], ["O", "8d", 0.0109, 0.1625, 0.1958], ["O", "8d", 0.2301, 0.0548, 0.0796], ["O", "8d", 0.3029, 0.1565, 0.7525], ["O", "8d", 0.4221, 0.1452, 0.1732]], "relaxed_in": "r²SCAN+rVV10", "starting_structure": "a measured one from the Crystallography Open Database"}, "values": {"host_band_gap_eV": 4.06, "stable_charges": [2, 0], "further_charges_may_be_stable": true, "transition_levels": [{"charges": "+2/0", "above_valence_band_eV": 2.68, "below_conduction_band_eV": 1.38}], "formation_energy_with_fermi_level_at_valence_band_top_eV": {"+2": -3.0, "+1": 0.09, "0": 2.37}, "formation_energy_with_fermi_level_in_mid_gap_eV": 1.06, "growth_for_these_energies": {"favours_the_defect": "most", "chemical_potentials_from_elements_at_0_K_eV": {"O": -1.49}, "in_equilibrium_with": ["solid Bi₂O₂Se from the Materials Project"]}, "opposite_growth": {"chemical_potentials_from_elements_at_0_K_eV": {"O": -1.1}, "in_equilibrium_with": ["O₂ gas at 1000 K and 1 bar"], "adds_to_formation_energy_eV": 0.4}, "capture_of_a_carrier": {"charge_before": 0, "captures": "hole", "zero_phonon_line_eV": 2.29, "relaxation_energy_eV": 0.97, "mean_phonon_energy_meV": 36, "huang_rhys_factor": null, "classical_barrier_to_nonradiative_capture_eV": 0.45, "emission_peak_if_radiative_eV": 1.32, "emission_width_at_300_K_eV": 0.57}}, "ground_state": {"method": "r²SCAN+rVV10", "program": "our DFT code", "energy_above_hull_meV_per_atom": 0, "magnetic_order": "none"}, "notes_on_the_results": {"notes": ["Charges from +2 to 0 were calculated, in a supercell of 96 atoms whose images lie 11.3 Å apart. There, at one mean-value k-point, away from Γ, VASP relaxed eight defect structures with PBEsol, and then, with r²SCAN+rVV10, the best at each charge that the defect held. A relaxation stops, often at its first step in the second functional, once it is predicted to gain under 4 meV more in the first or 8 meV in the second, and that gain is counted. One that runs out of steps may have up to 50 meV left. The size correction (after Kumagai and Oba) uses a static permittivity taken as 14 to 117 by axis. In our DFT code's perturbation theory with r²SCAN a polar vibration is too near zero in frequency to fix the permittivity, and that vibration is taken as real and very soft. Of three sites it is on the one that is lowest at a charge of +2, by 0.89 and 1.23 eV in PBEsol. Its other charges were started only there, and on another site its levels may differ. Of the six sites that O has, only three were calculated.", "Aligned by the mean electrostatic potential, HSE06's valence-band top lies 0.46 eV below r²SCAN+rVV10's, and its conduction-band bottom 0.30 eV above r²SCAN+rVV10's, whose gap is 3.30 eV with the supercell's settings. These values leave out spin–orbit coupling, which narrows the ground state's gap by 0.34 eV. Unless it is said below, a deep level stays put while those edges move, so its depth changes by that edge's shift.", "The level (+2/0) takes more than one electron at once (negative U), and there the charge +1 lies 0.40 eV higher.", "At a charge of +2, its 4 nearest Bi (at first 2.21 to 2.43 Å away) move about 0.3 Å outwards, and its 2 nearest O (at first 2.66 Å away) move about 0.15 Å inwards. At a charge of 0, its 4 nearest Bi (at first 2.21 to 2.43 Å away) move by up to 0.3 Å outwards and 0.3 Å inwards, and its 2 nearest O (at first 2.66 Å away) move by under 0.05 Å on average.", "At a charge of 0 the defect can capture a hole from the valence-band top, which frees 2.29 eV. The atoms then move, by 10.0 amu^½ Å in mass-weighted distance, and give 0.97 eV to phonons, so the emission peaks at 1.32 eV. Of that relaxation, 0.29 eV is the correction for the cell's size, mostly for the ions' polarisation beyond it. The motion and its forces are only those within the cell. By the forces that set off that motion, the phonons' mean energy is 36 meV, and so the Huang–Rhys factor is 27. That makes the band 0.44 eV wide at half its height in the cold, and 0.57 eV at 300 K. The two states' parabolas cross 0.45 eV up, which is the classical barrier to capture without light. Any error in HSE06's gap passes into these energies. This capture is at the level (+1/0), 2.29 eV above the valence-band top and 1.77 eV below the conduction-band bottom. That isn't among the levels above, since the state at a charge of +1 misses being stable by 0.40 eV where it comes nearest. In that state, with one unpaired electron and 54% of the atoms' spin on two Bi, its 4 nearest Bi (at first 2.21 to 2.43 Å away) move by up to 0.3 Å outwards, and its 2 nearest O (at first 2.66 Å away) move about 0.1 Å inwards. Stiff modes rule the phonons' mean energy, and far softer ones the atoms' motion, so that Huang–Rhys factor can't be trusted. The hole is taken from its band's edge, though by this method it first traps itself in this crystal, by 0.43 eV, which would lower the zero-phonon line by as much. In our tests in GaN, this method's emission peaks were 0.15 to 0.9 eV too low.", "No run was made at a negative charge, since the search stops where PBEsol shows no level of the defect's own for more electrons, so such a state isn't ruled out.", "A separate search, for the crystal's neutral vacancies, which our DFT code relaxed from a learned potential's guesses, found this defect lower, with a formation energy at the valence-band top of 1.13 eV at a charge of 0, though perhaps on another site. So a stable charge or a level may be missing or wrong here.", "O₂ is taken as no richer than at 1000 K and 1 bar, and all else is at 0 K. With the Fermi level less than 1.50 eV above the valence-band top its energy is below zero, so it would form until it had pushed the Fermi level back.", "The remaining notes are on the crystal's structure and ground state.", "The ground state's band edges weren't searched for again with spin–orbit coupling, so its gap with that may be too wide."]}, "run_times": {"this_property": ["Our DFT code, r²SCAN single point, 2 runs (32 atoms): 33 s (24 k-points) and 1.7 min (96 k-points) on 4 vCPUs (Intel Xeon 6975P-C).", "Our DFT code, r²SCAN single point with band energies, 4 runs (32 atoms): from 38 s (24 k-points, bands at 15 k-points) to 1.9 min (24 k-points, bands at 50 k-points) on 4 vCPUs, summing to 4.9 min.", "Our DFT code, HSE06 single point with band energies (32 atoms, 12 k-points, bands at 3 k-points): 2.4 min on 16 vCPUs (AMD EPYC).", "Our DFT code, r²SCAN DFPT Γ-point phonons, permittivity and Born charges with their ground state (32 atoms, 24 k-points, further k-points of its own for the field's response): 2.2 min on 16 vCPUs (AMD EPYC).", "Our DFT code, r²SCAN DFPT Γ-point phonons with their ground state (32 atoms, 80 k-points): 7.8 min on 16 vCPUs (Intel Xeon).", "pydefect, finite-size charge corrections, 10 runs: 2 to 3 s each on 4 vCPUs, summing to 25 s.", "Its runs, timed or not, include those on the perfect crystal, and any on an element, but not those behind its hull of competing phases."]}}